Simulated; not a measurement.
{"formula": "AsTeS3", "space_group": "P2_1/c", "property": "surface energy and band edges", "of": {"face": "(0 2 1)", "termination": "S, with S at 0.10 Å and As2S at 0.59 Å beneath it as cut"}, "method": {"name": "r²SCAN+rVV10 on a slab, with HSE06 for the band edges that are marked so", "program": "dft", "known_error": "In our tests on ten faces, ionisation energies were on average 0.4 eV off in HSE06 and 0.8 in r²SCAN, and up to 1.1 and 1.7 too low (MgO), and seven faces' affinities 0.3 and 0.4 eV off on average, and up to 0.9 and 1.2; the surface energy is untested."}, "notes": ["The band edges given are the crystal's own.", "The surface stress is rough: in our test on one face of a metal, it went from 0.8 to 1.9 N/m with the mesh and the thickness.", "Layers, chains or molecules can stay where the learned potential left them, with forces under the limit, so the outer atoms' moves are unsure.", "The cut breaks no bond between nearest neighbours.", "The slab is bare and stoichiometric. A learned potential (PET-OMat) chose its cut and starting positions, from which r²SCAN+rVV10 relaxed it, with its middle held. A reconstruction may have been missed.", "The values leave out spin–orbit coupling."], "caution": "Some of these results are doubtful; see the notes after them.", "structure": {"cell": {"a": 3.569, "b": 16.459, "c": 9.016, "beta": 91.26}, "sites": [["As", "4e", 0.2515, 0.1237, 0.4737], ["Te", "4e", 0.2913, 0.5839, 0.6313], ["S", "4e", 0.2465, 0.7059, 0.9482], ["S", "4e", 0.2528, 0.029, 0.6586], ["S", "4e", 0.2747, 0.0949, 0.0657]], "relaxed_in": "r²SCAN+rVV10", "starting_structure": "a calculated one from the Alexandria database", "slab": {"atoms": 60, "thickness_A": 18.2, "surface_cell": {"a": 3.57, "b": 24.41, "gamma": 90.9}}}, "values": {"surface_energy_J_per_m2": null, "ionisation_energy_eV": 5.23, "electron_affinity_eV": 5.02, "ionisation_energy_hse06_eV": 5.36, "electron_affinity_hse06_eV": 4.93, "work_function_eV": 5.36, "gap_at_face_eV": 0.0, "tensile_surface_stress_averaged_over_directions_N_per_m": 0.4, "outer_atoms_move_out_from_slab_middle_A": {"S": -0.26}}, "ground_state": {"method": "r²SCAN+rVV10", "program": "dft", "energy_above_hull_meV_per_atom": 113, "magnetic_order": "none"}, "notes_on_the_results": {"notes": ["Relaxed in a learned potential, the crystal would itself distort in this face's cell. That may have lowered the surface energy by up to 0.03 J/m², so it isn't given as a value. The slab's free planes may have distorted too, so its other values are less sure.", "Relaxing moves S atoms by up to 1.3 Å, so the values are of a face that has rearranged, and may no longer end as it was cut.", "The face has states of its own at the Fermi level. Moments or a larger reconstruction could open a gap and lower the energy.", "In the slab's middle the Fermi level lies 0.1 eV under the crystal's gap. In a thick crystal, charge would pass between the face and the inside and bend the bands, so the ionisation energy and the affinity may be too low by about as much.", "HSE06 was run on a mesh that is coarse for a slab with no gap, so its band edges are less sure.", "The remaining notes are on the crystal's structure and ground state.", "In r²SCAN+rVV10, a gap as narrow as this crystal's is often half the real one, or less."]}, "run_times": {"this_property": ["The learned potential PET-OMat, first guess at the structure, which DFT may not use (20 atoms): 8 s on 4 vCPUs (Intel Xeon).", "The learned potential PET-OMat, screening and relaxations of candidate slabs, 3 runs (at most 128 atoms): from 2.9 min (1 face) to 11 min (13 faces) on 16 vCPUs, summing to 17 min.", "r²SCAN+rVV10 relaxation in a fixed cell, 10 runs (cell with vacuum): from 43 s (20 atoms, 21 k-points, 16 steps) to 14 min (60 atoms, 22 k-points, 28 steps) on 16 vCPUs (AMD EPYC), summing to 36 min.", "r²SCAN+rVV10 single point, 15 runs: from 9 s (20 atoms, 96 k-points) to 2.6 min (60 atoms, 48 k-points, cell with vacuum) on 16 vCPUs (AMD EPYC), summing to 17 min.", "HSE06 single point with band energies (20 atoms, 28 k-points, bands at 4 k-points): 30 s on 32 vCPUs (AMD EPYC).", "HSE06 single point with band energies (20 atoms, 28 k-points, bands at 5 k-points): 41 s on 32 vCPUs (AMD EPYC).", "r²SCAN+rVV10 single point with band energies (20 atoms, 32 k-points, bands at 1 k-point): 7 s on 16 vCPUs (AMD EPYC).", "HSE06 single point, 2 runs (40 atoms, cell with vacuum): 2.0 min (6 k-points) and 3.2 min (12 k-points) on 16 vCPUs (AMD EPYC).", "Together these used 21 vCPU-hours.", "These runs were for 4 cuts of its faces together."]}}